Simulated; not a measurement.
{"formula": "Hf4CoN2", "space_group": "Cmcm", "property": "orbital make-up of the electronic states", "method": {"name": "r²SCAN, with Löwdin's projections of the states", "program": "our DFT code", "known_error": "In our tests on 61 crystals, our DFT code and VASP agreed within 0.05 eV on a centre and 1 point on a share nine times in ten, but another choice of orbitals often changes a share by 10 to 60% of itself, and typically moves a centre by 0.1 eV, or by 0.3 for an early metal's d and 0.7 for a metal's p."}, "notes": ["Our DFT code projects the states on free atoms' orbitals, made orthogonal by Löwdin's method, and our own script averages over energy, so counts and shares are approximate.", "A shell's centre is the mean energy of the middle 80% of its filled states, over all its element's atoms, and its marks are the means around their 10% and 90% points. Its count includes its share of the bonds, so a formally empty shell has one too.", "What a shell has below the lowest energy that is counted, as in the 2s bands of N, O and F, is left out, so its count can be short.", "Energies are from the Fermi level, and states are counted down to −12 eV. A shell may have gaps between its marks, so its centre is a mean and needn't be a level. Weight in a distant band can pull a mark far out, and the centre too.", "Densities of states are of both spins, and are converged to about 5%, except beside narrow peaks and in dips. Those at the Fermi level are averaged over about 0.1 eV, so beside a steep edge they take in its tail.", "The rest of the states lies in shells that aren't named, such as most elements' outer s, or in no orbital, as between the atoms. Most metals' empty p shells aren't projected on, so their neighbours' counts and shares take in part of that weight.", "These states are calculated without spin–orbit coupling, which would split Hf 5d.", "The remaining notes are on the crystal's structure and ground state.", "r²SCAN can give a metal moments that are too large, or that the real one lacks, and can choose the wrong order."], "caution": "The crystal's structure or ground state is in some doubt; see the notes after the results.", "structure": {"cell": {"a": 3.227, "b": 10.876, "c": 11.48}, "sites": [["Hf", "4a", 0, 0, 0], ["Hf", "4c", 0, 0.4325, 0.25], ["Hf", "8f", 0, 0.2693, 0.6128], ["Co", "4c", 0, 0.1117, 0.25], ["N", "8f", 0, 0.3658, 0.0586]], "relaxed_in": "r²SCAN", "starting_structure": "a calculated one from the Alexandria database"}, "values": {"filled_shells": {"Hf 5d": {"electrons_per_atom": 2.8, "centre_eV": -2.82, "lower_mark_eV": -6.0, "upper_mark_eV": -0.6}, "Co 3d": {"electrons_per_atom": 7.8, "centre_eV": -2.23, "lower_mark_eV": -3.1, "upper_mark_eV": -1.1}, "N 2p": {"electrons_per_atom": 4.1, "centre_eV": -5.26, "lower_mark_eV": -6.7, "upper_mark_eV": -3.3}}, "states_at_the_fermi_level_per_eV_per_atom": 0.37, "mean_states_per_eV_per_atom_in_ranges_from_the_fermi_level": {"−1.5 to 0 eV": 0.55, "−0.3 to 0 eV": 0.39, "0 to 0.3 eV": 0.4, "0 to 1.5 eV": 0.44}, "shares_at_the_fermi_level_percent": {"Hf 5d": 62, "Co 3d": 24, "N 2p": 5, "the rest": 9}, "states_at_the_fermi_level_per_eV_per_atom_of_its_element": {"Hf 5d": 0.41, "Co 3d": 0.62, "N 2p": 0.067}}, "ground_state": {"method": "r²SCAN", "program": "our DFT code", "energy_above_hull_meV_per_atom": 0, "magnetic_order": "antiferromagnetic", "kind_of_order_is_decided_in_this_method": false}, "notes_on_the_results": {"notes": ["Within 1.5 eV of the Fermi level the density of states, per eV and atom and averaged over about 0.1 eV, is highest (0.92) at −1.20 eV. Within 1.5 eV of the Fermi level it is lowest (0.35) at +0.80 eV.", "The remaining notes are on the crystal's structure and ground state.", "The magnetic order is undecided, since the lowest states are too close to rank with confidence."]}, "run_times": {"this_property": ["Our DFT code, r²SCAN single point with density of states (28 atoms, 132 k-points, 720-point k-mesh for the density of states, spin-polarised): 6.8 min on 16 vCPUs (AMD EPYC)."]}}